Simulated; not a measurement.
{"formula": "AgAu3Zn", "space_group": "P-1", "property": "electric field gradients and quadrupole couplings", "method": {"name": "r²SCAN", "program": "dft", "known_error": "These runs use's own PAW data, which differ from the ground state's."}, "notes": ["The gradients are for atoms at rest. Vzz is the tensor's principal value of largest size. A coupling is the size of eQVzz/h, for the isotope's tabulated quadrupole moment Q (Stone, IAEA, INDC(NDS)-0833, 2021). A site's number counts its element's sites in the structure's order.", "Spin–orbit coupling is left out, which can move the gradients at and beside Au. In our tests it moved some heavy elements' by next to nothing, and Bi's in Bi₂Se₃ by over half.", "The remaining notes are on the crystal's structure and ground state.", "The crystal's structure is within 0.1 Å of space group C2/m."], "caution": "Some of these results are doubtful; see the notes after them.", "values": {"sites": {"Ag": {"Vzz_1e21_V_per_m2": -1.65, "asymmetry": 0.54}, "Au1": {"Vzz_1e21_V_per_m2": 4.7, "asymmetry": 0.84, "Vzz_axis": "at 43° to its shortest bond (to Zn)", "isotope": "197Au", "quadrupole_coupling_size_MHz": 62.2, "highest_NQR_line_MHz": 34.5}, "Au2": {"Vzz_1e21_V_per_m2": 4.7, "asymmetry": 0.05, "Vzz_axis": "along b", "isotope": "197Au", "quadrupole_coupling_size_MHz": 62.1, "highest_NQR_line_MHz": 31.1}, "Au3": {"Vzz_1e21_V_per_m2": -5.17, "asymmetry": 0.93, "Vzz_axis": "towards a neighbouring Au", "isotope": "197Au", "quadrupole_coupling_size_MHz": 68.4, "highest_NQR_line_MHz": 38.8}, "Zn": {"Vzz_1e21_V_per_m2": -1.62, "asymmetry": 0.48, "isotope": "67Zn", "quadrupole_coupling_size_MHz": 4.77, "highest_NQR_line_MHz": 1.37}}}, "structure": {"cell": {"a": 2.94, "b": 7.592, "c": 7.859, "alpha": 103.81, "beta": 100.59, "gamma": 90.06}, "sites": [["Ag", "2i", 0.0942, 0.043, 0.1868], ["Au", "2i", 0.3016, 0.156, 0.6032], ["Au", "2i", 0.3084, 0.6488, 0.6164], ["Au", "2i", 0.499, 0.2882, 0.9995], ["Zn", "2i", 0.1111, 0.5595, 0.2221]], "relaxed_in": "r²SCAN", "starting_structure": "a calculated one from the Alexandria database"}, "ground_state": {"method": "r²SCAN", "program": "dft", "energy_above_hull_meV_per_atom": 0, "magnetic_order": "none"}, "notes_on_the_results": {"notes": ["At Au1, a coarser mesh of k-points changes the gradient by 7%.", "At Au2, a coarser mesh of k-points changes the gradient by 9%.", "At Au3, a coarser mesh of k-points changes the gradient by 6%.", "By Löwdin's projections in the DFT code, Au1's d orbitals hold 9.79 electrons, and dxy + dx²−y² − (dxz + dyz)/2 − dz² is 0.00, with z along the axis of Vzz; Au2's d orbitals hold 9.79 electrons, and dxy + dx²−y² − (dxz + dyz)/2 − dz² is 0.00, with z along the axis of Vzz; Au3's d orbitals hold 9.79 electrons, and dxy + dx²−y² − (dxz + dyz)/2 − dz² is +0.01, with z along the axis of Vzz. These counts move charge from anions to cations, so they compare only between sites with like neighbours, and to about 0.03 electron. A positive imbalance makes Vzz more positive, but uneven p orbitals, which aren't counted, often outweigh it.", "The gradient at Au1, Au2 and Au3 is less sure than the known error says. Those of linear gold(I) were 11 to 38% too small, and those of square-planar gold(III) up to 1.9 mm/s off, most of all where the measured one is near zero.", "At Ag and Zn, a coarser mesh of k-points may change the gradient by up to a quarter, or by 0.04 × 10²¹ V/m² where it is small.", "Where the asymmetry is near 1, Vzz's sign and axis say little."]}, "run_times": {"this_property": ["r²SCAN single point with electric field gradients (10 atoms, 2,520 k-points): 5.7 min on 16 vCPUs (Intel Xeon).", "r²SCAN single point with electric field gradients on a coarser k-mesh as a check (10 atoms, 1,078 k-points): 77 s on 16 vCPUs (Intel Xeon).", "r²SCAN single point (10 atoms, 570 k-points): 37 s on 16 vCPUs (AMD EPYC).", "Together these used 2.0 vCPU-hours."]}}